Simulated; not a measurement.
{"fragment": "Rh(acac)2", "formula": "RhC10H14O4", "abbreviations": {"acac": "acetylacetonate, C5H7O2"}, "face": "MnP-type RhSi(011)", "about": "Part of a network of reactions for the thermal atomic layer deposition of RhSi on itself. The slab was cut from the crystal at rev-vdW-DF2's lattice (a = 5.570, b = 3.107, c = 6.393 Å), and is 7.0 Å thick, with its lowest 50% of atoms held and Si outermost. In rev-vdW-DF2 it had the lowest surface energy of 38 endings of 9 low-index faces that aren't polar, each in its smallest cell, at chemical potentials midway between those of the film's equilibria with its two neighbouring solids. In rev-vdW-DF2's tests of this slab with Cl, CO and an adatom, a finer k-mesh than the energies' moved an energy of adsorption by up to 0.02 eV (1.2%), and more held layers by 0.05 eV (3.8%), where the percentages are of those energies' mean size. The film is taken to be this form of the crystal, though it may grow in another, or be amorphous.", "method": "Plane-wave PAW DFT. rev-vdW-DF2 made the structures and vibrations, from starts that learned potentials proposed, and r²SCAN+rVV10, optB88-vdW and RPBE are single points on those structures. optB88-vdW is close kin to rev-vdW-DF2, so their agreement shows little, and RPBE has no dispersion, so it binds large fragments too weakly. A star marks what is adsorbed. Each fragment is alone in its cell on a clean face, where a film that grows is crowded and rough. Energies are electronic, with no zero-point energy unless they say so. The slab is Rh48Si48, with its lowest 48 atoms held, in a cell of 1.58 nm² by 25 Å, with a dipole correction. Its k-mesh is 2×2 shifted for structures and 2×2 shifted for energies, which are extrapolated from a Gaussian smearing of 0.2 eV. Each energy had a search for lower electronic states. rev-vdW-DF2's also tested for a magnet, and the other methods have spin only where it found one. Free molecules and solids were relaxed in rev-vdW-DF2 too, in cells and meshes of their own, and each method has one cutoff for them and the slab. Atoms count as bonded within 1.22 times the sum of their covalent radii plus 0.1 Å, and hollows of different stacking aren't told apart. Wavenumbers are with the slab held still, so by the reduced mass the stretch of a bond to one of its atoms is too low, by up to about half where that atom is much the lighter.", "search": "The learned potential PET-MAD relaxed 112 starts, which were made by docking it at random sites. It then tried 96 changes to the lowest. Another learned potential relaxed 144 more starts. DFT relaxed 4 of the proposed structures.", "known_errors": ["Against 9 binding energies of H, O and small molecules on Ru, Rh and Ir, derived from measurements, the mean absolute error was 0.33 eV (29% of the mean size) in rev-vdW-DF2, 0.49 (43%) in r²SCAN+rVV10, 0.33 (29%) in optB88-vdW and 0.29 (25%) in RPBE. In rev-vdW-DF2, all of them were too strong. RPBE's error is mostly that of NH₃ and two alkanes, which it binds too weakly or not at all. In rev-vdW-DF2, 7 differences between them of over 0.2 eV (0.61 on average) were 25% off, and 100% had the right sign. So rev-vdW-DF2 missed our pass mark (0.2 eV and 25%, with differences under 50% off and 85% right in sign). Trends between faces are barely tested. No measured case had a halogen, a precursor or a large ligand, or was on Mo or a compound.", "In all 26 whole reactions that were checked against tabulated enthalpies (of metal halides, carbonyls and RuO₄), all four methods put the way from the gaseous precursor to the film too far uphill, by a mean 1.6 to 1.9 eV a molecule (47% to 57% of the mean size). Their spread doesn't show this error, and how it's shared among the steps is unknown.", "A random 75 early fragments were searched again, about three times as hard and from another seed. In rev-vdW-DF2 that found a state over 0.1 eV lower (3% of a mean formation energy) in 6 of them, by at most 0.8 eV. The larger ones among them had had about 50 to 65 starts on PET-MAD, where later ones have 112."], "first_starts_that_became_something_else_on_PET-MAD": {"Rh(acac)* + acac*": 7}, "formation_energy_eV": {"reaction": "Rh(solid) + 10 CH4(g) + 4 H2O(g) → Rh(acac)2* + 17 H2(g)", "rev-vdW-DF2": 8.11, "r²SCAN+rVV10": 9.04, "optB88-vdW": 7.53, "RPBE": 11.92, "range": "4.39 eV, 48% of their mean size (1.51 eV without RPBE)", "signs": "agree"}, "in_rev-vdW-DF2": {"bonded": "Rh to 4 Rh and 2 Si; O to 1 Si (×2)", "bonds_to_the_slab_Å": {"Rh1–Si(s)": [2.22, 2.42], "Rh1–Rh(s)": [2.67, 2.88, 2.93, 2.98], "O15–Si(s)": [1.71], "O21–Si(s)": [1.72]}, "own_bonds_Å": {"C2–C6": 1.5, "Rh1–O7": 2.11, "C6–O7": 1.26, "C6–C8": 1.44, "C8–C10": 1.37, "C10–C11": 1.49, "C10–O15": 1.33, "C16–C20": 1.49, "C20–O21": 1.33, "C20–C22": 1.38, "C22–C24": 1.44, "C24–C25": 1.5, "Rh1–O29": 2.1, "C24–O29": 1.26}, "bader_charge_e": -1.78, "bader_charges_e": {"Rh1": -0.18, "C2": -0.0, "C6": 0.85, "O7": -1.08, "C8": -0.03, "C10": 0.64, "C11": 0.02, "O15": -1.36, "C16": 0.01, "C20": 0.64, "O21": -1.34, "C22": -0.05, "C24": 0.84, "C25": -0.01, "O29": -1.11}, "work_function_eV": {"clean": 4.84, "with_it": 3.86}, "d_band_centre_of_the_bonded_atoms_when_clean_eV": -2.06, "largest_move_of_a_slab_atom_Å": 0.28, "poses_and_their_eV_above_it_on_the_structures_mesh": [["Rh to 4 Rh and 2 Si; O to 1 Si (×2)", 0.0], ["Rh to 4 Rh and 2 Si; O to 1 Si (×2)", 0.06], ["Rh to 4 Rh and 2 Si; O to 1 Si (×2)", 0.13], ["Rh to 4 Rh and 2 Si; O to 1 Si (×2); C to 1 Rh; C to 1 Si", 0.22]], "structure_Å": "Rh1 0.00 0.00 0.95; C2 -0.08 -2.60 3.46; H3 0.35 -3.27 2.69; H4 0.64 -1.78 3.60; H5 -0.21 -3.18 4.38; C6 -1.38 -2.05 2.94; O7 -1.38 -1.08 2.13; C8 -2.61 -2.64 3.36; H9 -2.56 -3.41 4.13; C10 -3.86 -2.34 2.88; C11 -5.09 -3.00 3.40; H12 -5.53 -3.62 2.59; H13 -4.89 -3.64 4.26; H14 -5.85 -2.24 3.66; O15 -4.06 -1.41 1.95; C16 -3.65 4.40 2.95; H17 -3.95 4.87 2.00; H18 -4.54 3.90 3.36; H19 -3.29 5.17 3.64; C20 -2.60 3.38 2.65; O21 -3.04 2.35 1.93; C22 -1.28 3.56 3.01; H23 -1.04 4.48 3.54; C24 -0.19 2.65 2.75; C25 1.22 3.10 2.91; H26 1.30 4.07 3.41; H27 1.68 3.19 1.90; H28 1.80 2.34 3.45; O29 -0.44 1.46 2.41; Si(s) -0.08 0.17 -1.46; Rh(s) -2.40 -0.11 -0.82; Rh(s) 1.98 1.29 -0.77; Rh(s) -0.69 2.35 -0.57; Rh(s) -0.36 -2.13 -0.62; Si(s) 1.85 -1.01 0.24; Si(s) -4.28 -1.33 0.25; Si(s) -2.97 2.06 0.23"}, "run_times": ["a search for a fragment's poses with the learned potential PET-MAD (125 atoms): 1,314 s on 16 vCPUs (AMD EPYC).", "relaxations with a learned potential, and not DFT (125 atoms): 37 s on one shared H100.", "rev-vdW-DF2 relaxation of a slab, 5 runs (96 to 125 atoms): 34 to 720 s each on 16 vCPUs (AMD EPYC, Intel Xeon).", "rev-vdW-DF2 single point on a slab, with a search for lower electronic states, 3 runs (96 to 125 atoms): 30 to 399 s each on 16 vCPUs (AMD EPYC, Intel Xeon).", "r²SCAN+rVV10 single point on a slab, with a search for lower electronic states, 2 runs (96 to 125 atoms): 138 to 170 s each on 16 vCPUs (AMD EPYC).", "optB88-vdW single point on a slab, with a search for lower electronic states, 2 runs (96 to 125 atoms): 26 to 71 s each on 16 vCPUs (AMD EPYC, Intel Xeon).", "RPBE single point on a slab, with a search for lower electronic states, 2 runs (96 to 125 atoms): 19 to 86 s each on 16 vCPUs (AMD EPYC).", "rev-vdW-DF2 force constants of an adsorbate by finite differences in the DFT code, 5 runs (125 atoms): 696 to 1,892 s each on 16 vCPUs (AMD EPYC, Intel Xeon)."]}